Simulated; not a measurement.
{"formula": "Ba3Sn2S7", "space_group": "P2_1/c", "property": "relaxed structure and formation energy", "method": {"name": "r²SCAN+rVV10", "program": "dft", "known_error": "On compounds with a large volume per atom in our tests, it missed measured formation enthalpies by 0.06 eV per atom and volumes by 1.7% on average. Its competing phases and elements may have used any of our builds. Put on one zero, their energies agreed within 0.13 meV per atom in nine of ten, but about one magnetic run in fifty ended in another state."}, "notes": ["A learned potential took the relaxation's first steps, and DFT finished it. No distortion of lower symmetry was looked for, except any that an order of spins or orbitals brings, so the crystal may be unstable against one.", "The values with spin–orbit coupling rest on a further run, with no atom moved. All the others leave it out.", "The hull is built from a list of measured and predicted phases of these elements, in the same method. Most of those were relaxed by a learned potential and then loosely by DFT, which in a few left the potential's cell as it was.", "A label such as Ba1 counts that element's sites, in the structure's order.", "The formation energy is relative to bcc Ba, grey Sn and orthorhombic S₈.", "Our list of phases has no other structure of this formula, so none was compared.", "The gap in r²SCAN+rVV10 is typically 20 to 30% too narrow, by our tests."], "values": {"formation_energy_eV_per_atom": -1.558, "energy_above_hull_meV_per_atom": 9, "cohesive_energy_eV_per_atom": 4.49, "band_gap_eV": 2.67, "gap_is_direct": false, "least_direct_gap_eV": 2.71, "density_g_per_cm3": 4.2, "volume_Å3_per_atom": 28.77, "magnetic_order": "none", "formation_energy_with_spin_orbit_eV_per_atom": -1.556, "band_gap_with_spin_orbit_eV": 2.66, "least_direct_gap_with_spin_orbit_eV": 2.7, "dimensions_of_bonding": 3, "is_polar": false, "nearest_neighbours_Å": {"Sn–S": 2.34, "Ba–S": 3.07}, "neighbours": {"Ba1": "8 S at 3.07 to 3.77 Å and 1 Sn at 3.63 Å", "Ba2": "8 S at 3.10 to 3.77 Å", "Ba3": "9 S at 3.18 to 3.62 Å", "Sn1 and Sn2": "4 S at 2.34 to 2.52 Å [SnS₄ tetrahedron, angles 95 to 124°]", "S1, S3 and S7": "1 Sn at 2.34 to 2.40 Å and 4 Ba at 3.15 to 3.62 Å", "S2": "2 Sn at 2.45 and 2.52 Å (103° apart) and 3 Ba (1 at 3.21, 1 at 3.60 and 1 at 3.77 Å)", "S4 and S6": "1 Sn at 2.36 Å and 3 Ba at 3.07 to 3.32 Å", "S5": "1 Sn at 2.38 Å and 4 Ba (1 at 3.20, 2 at 3.22 and 1 at 3.77 Å)"}, "shortest_distances_of_other_pairs_Å": {"Sn–Sn": 3.88}, "lowest_mixture_of_other_formulas": [{"formula": "Ba2SnS4", "space_group": "P2_1/c", "share_of_atoms": 0.583, "formation_energy_eV_per_atom": -1.707, "structure_is_from": "the Materials Project"}, {"formula": "BaSnS3", "space_group": "Pnma", "share_of_atoms": 0.417, "formation_energy_eV_per_atom": -1.373, "structure_is_from": "the Materials Project"}], "energy_above_that_mixture_meV_per_atom": 9}, "measured": ["Measured at an unlisted temperature: a = 11.073 Å, b = 6.771 Å, c = 18.703 Å and β = 100.77° (Revue de Chimie Minerale 11, 13, 1974; COD 1537473). The relaxed volume is 0.2% larger. In the measured cell, the relaxed fractional coordinates put every atom within 0.03 Å of its measured place.", "Measured: density 4.12 g/cm³ (monoclinic, directly measured density).", "Measured: density 4.21 g/cm³ (monoclinic, X-ray diffraction).", "Measured: volume 28.70 Å³/atom (diffraction)."], "structure": {"cell": {"a": 11.081, "b": 6.77, "c": 18.745, "beta": 100.89}, "sites": [["Ba", "4e", 0.0115, 0.2204, 0.1079], ["Ba", "4e", 0.2416, 0.2227, 0.8342], ["Ba", "4e", 0.4411, 0.2289, 0.6103], ["Sn", "4e", 0.2247, 0.7018, 0.1957], ["Sn", "4e", 0.2945, 0.7021, 0.5032], ["S", "4e", 0.0453, 0.5623, 0.23], ["S", "4e", 0.1733, 0.5802, 0.0667], ["S", "4e", 0.1813, 0.1003, 0.989], ["S", "4e", 0.2524, 0.047, 0.1924], ["S", "4e", 0.2674, 0.6805, 0.8816], ["S", "4e", 0.4059, 0.5297, 0.2467], ["S", "4e", 0.5, 0.7256, 0.5614]], "relaxed_in": "r²SCAN+rVV10", "before_relaxation": {"source": "a measured one from the Crystallography Open Database", "space_group": "P2_1/c", "cell": {"a": 11.073, "b": 6.771, "c": 18.703, "beta": 100.77}, "sites": [["Ba", "4e", 0.012, 0.2191, 0.1076], ["Ba", "4e", 0.2431, 0.2242, 0.8355], ["Ba", "4e", 0.4416, 0.2317, 0.6108], ["Sn", "4e", 0.2244, 0.7004, 0.1953], ["Sn", "4e", 0.293, 0.7029, 0.5037], ["S", "4e", 0.047, 0.5608, 0.2305], ["S", "4e", 0.174, 0.58, 0.0672], ["S", "4e", 0.1832, 0.1028, 0.9896], ["S", "4e", 0.2519, 0.0451, 0.1936], ["S", "4e", 0.2662, 0.6826, 0.8827], ["S", "4e", 0.4048, 0.5278, 0.2461], ["S", "4e", 0.4979, 0.724, 0.5606]]}}, "notes_on_the_results": {"notes": ["Through its 8 S, Ba1 shares faces with 3 Ba and 1 Sn, edges with 3 Ba and 1 Sn, and corners with 6 Ba and 5 Sn. Through its 8 S, Ba2 shares faces with 3 Ba, edges with 4 Ba and 2 Sn, and corners with 5 Ba and 4 Sn. Through its 9 S, Ba3 shares faces with 2 Ba, edges with 5 Ba and 4 Sn, and corners with 7 Ba and 2 Sn. Through its 4 S, Sn1 shares edges with 3 Ba, and corners with 7 Ba and 1 Sn (Sn–S–Sn 103°). Through its 4 S, Sn2 shares a face with 1 Ba, edges with 4 Ba, and corners with 4 Ba and 1 Sn (Sn–S–Sn 103°).", "The relaxed crystal is itself among the listed phases, one from the Materials Project, and the Materials Project or the COD lists a sample in its space group.", "No moments survive from a start with parallel spins.", "The band gap is indirect, from Γ to a point near k = (0, 0.42, 0). The least direct gap lies at Γ. Here k is in the reciprocal axes of the conventional cell."]}, "run_times": {"relaxation_and_ground_state": ["The learned potential PET-MAD, first guess at the structure, which DFT may not use (48 atoms): 17 s on 4 vCPUs (AMD EPYC).", "r²SCAN+rVV10 single point, 3 runs (48 atoms): from 16 s (6 k-points) to 29 s (36 k-points) on 16 vCPUs (AMD EPYC), summing to 71 s.", "r²SCAN+rVV10 relaxation (48 atoms, 8 k-points, 6 steps): 28 s on 16 vCPUs (AMD EPYC).", "r²SCAN+rVV10 single point with band energies, 3 runs (48 atoms, 8 k-points): from 38 s (bands at 23 k-points) to 51 s (bands at 26 k-points) on 16 vCPUs (AMD EPYC), summing to 2.3 min.", "r²SCAN+rVV10+SOC single point with band energies (48 atoms, 6 k-points, bands at 13 k-points): 74 s on 16 vCPUs (AMD EPYC).", "Together these used 84 vCPU-minutes."]}}